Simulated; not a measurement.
{"formula": "LaRhGa2Si", "space_group": "Imm2", "property": "Bader charges", "method": {"name": "r²SCAN, with Bader's analysis of the density", "program": "our DFT code", "known_error": "In our tests on over 100 crystals, our DFT code's and VASP's mean charges of an element differed by 0.01 e in the median, and by about 0.3 e at most, in perchlorates, where our DFT code's match a calculation with all the electrons."}, "notes": ["Sites are numbered by element in the order of the structure's list, and are given only where an element's atoms differ by 0.05 e or more.", "A Bader charge is not an oxidation state: in a salt it's usually smaller, and in an alloy it also counts how the atoms share the space.", "Our own script averages the atoms' charges, and gives any maximum of the density on a bond between two like atoms of a non-metal or metalloid to those atoms.", "Electrons between the atoms, as in an electride, count as an atom's unless the density has a maximum there."], "structure": {"cell": {"a": 4.159, "b": 4.175, "c": 10.708}, "sites": [["La", "2a", 0, 0, 0], ["Rh", "2b", 0, 0.5, 0.2625], ["Ga", "2a", 0, 0, 0.6186], ["Ga", "2b", 0, 0.5, 0.7507], ["Si", "2a", 0, 0, 0.3805]], "relaxed_in": "r²SCAN", "starting_structure": "a calculated one from the Alexandria database"}, "values": {"mean_charges_e": {"La": 1.48, "Rh": -0.98, "Ga": -0.08, "Si": -0.34}, "charges_of_unlike_sites_e": {"Ga1": -0.23, "Ga2": 0.07}, "mean_basin_volumes_Å3": {"La": 21.4, "Rh": 20.8, "Ga": 16.5, "Si": 17.7}}, "ground_state": {"method": "r²SCAN", "program": "our DFT code", "energy_above_hull_meV_per_atom": 98, "magnetic_order": "none"}, "run_times": {"this_property": ["Our DFT code, r²SCAN single point with Bader charges (5 atoms, 960 k-points): 43 s on 4 vCPUs (Intel Xeon)."]}}